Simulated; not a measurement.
{"formula": "YAsO4", "space_group": "I4_1/amd", "property": "point defect", "of": {"defect": "Zr on Y's site"}, "method": {"name": "r²SCAN supercell at one k-point, searched from several starting structures in PBEsol, corrected for its size, and set against HSE06's band edges", "program": "VASP 6.6.1, with our DFT code for the band edges and the permittivity, and pydefect 0.10.1 for the correction"}, "notes": ["Charges from +2 to −1 were calculated, in a supercell of 48 atoms whose images lie 9.5 Å apart. There, at one mean-value k-point, away from Γ, VASP relaxed 13 defect structures with PBEsol, and then, with r²SCAN, the best at each charge that the defect held. A relaxation stops, often at its first step in the second functional, once it is predicted to gain under 4 meV more in the first or 8 meV in the second, and that gain is counted. One that runs out of steps may have up to 50 meV left. The size correction (after Kumagai and Oba) uses a static permittivity of 8.9 to 10.2 by axis.", "Where Zr has a partly filled d or f shell, its levels are less sure, since r²SCAN misplaces such a shell.", "The remaining notes are on the crystal's structure and ground state.", "The gap in r²SCAN is typically 20 to 30% too narrow, by our tests."], "caution": "Some of these results are doubtful; see the notes after them.", "structure": {"origin_choice": 2, "cell": {"a": 7.067, "c": 6.297}, "sites": [["Y", "4a", 0, 0.75, 0.125], ["As", "4b", 0, 0.25, 0.375], ["O", "16h", 0, 0.0686, 0.2008]], "relaxed_in": "r²SCAN", "starting_structure": "a calculated one from the Materials Project"}, "values": {"host_band_gap_eV": 6.11, "stable_charges": null, "transition_levels": [{"charges": "+1/0", "above_valence_band_eV": null, "below_conduction_band_eV": null}, {"charges": "0/-1", "above_valence_band_eV": null, "below_conduction_band_eV": null}], "formation_energy_with_fermi_level_at_valence_band_top_eV": {"+1": -2.97, "0": null, "-1": 6.34}, "formation_energy_with_fermi_level_in_mid_gap_eV": 0.09, "growth_for_these_energies": {"favours_the_defect": "most", "chemical_potentials_from_elements_at_0_K_eV": {"Zr": -8.01, "Y": -8.55}, "in_equilibrium_with": ["solid As₂O₃ from the Materials Project", "solid ZrO₂ from the Materials Project", "solid Zr₂O(AsO₄)₂ (structure by analogy)"]}, "unpaired_electrons": {"+1": 0, "0": 1, "-1": 0}}, "ground_state": {"method": "r²SCAN", "program": "our DFT code", "energy_above_hull_meV_per_atom": 0, "magnetic_order": "none"}, "notes_on_the_results": {"notes": ["Aligned by the mean electrostatic potential, HSE06's valence-band top lies 0.83 eV below r²SCAN's, and its conduction-band bottom 0.43 eV above r²SCAN's, whose gap is 4.85 eV with the supercell's settings. Unless it is said below, a deep level stays put while those edges move, so its depth changes by that edge's shift.", "The charges' crossing (+1/−1) lies 4.66 eV above the valence-band top.", "At a charge of +1, it has 8 O at 2.20 to 2.30 Å, where Y had 8 O at 2.30 to 2.42 Å. At a charge of −1, it has 8 O at 1.85 to 2.40 Å, where Y had 8 O at 2.30 to 2.42 Å. At a charge of 0 the defect has the localised electron. 28% of its orbital is on one As, with 54% in all on three O nearby. The As's 4 bonds to O, of 1.70 Å, lengthen by between 0.06 and 0.22 Å. The As moves 0.24 Å relative to those neighbours.", "The following capture's numbers are only for information, and aren't settled, since the energy of one of its two charges isn't. At a charge of 0 the defect can capture a hole from the valence-band top, which frees 4.48 eV. The atoms then move, by 3.2 amu^½ Å in mass-weighted distance, and give 2.20 eV to phonons, so the emission peaks at 2.28 eV. Of that relaxation, 0.41 eV is the correction for the cell's size, mostly for the ions' polarisation beyond it. The motion and its forces are only those within the cell. By the forces that set off that motion, the phonons' mean energy is 57 meV, and so the Huang–Rhys factor is 38. That makes the band 0.84 eV wide at half its height in the cold, and 0.93 eV at 300 K. The two states' parabolas cross 0.59 eV up, which is the classical barrier to capture without light. Any error in HSE06's gap passes into these energies.", "At a charge of 0 the electron is loosely trapped. In our tests such ones came out up to 1.1 eV deeper than in HSE06, so that charge's energy and levels aren't settled.", "These numbers aren't settled, and are only for information. The charges that came out stable are +1, 0 and −1. With the Fermi level at the valence-band top, the formation energy came out at 1.52 eV at a charge of 0. A localised carrier's energy is from an orbital of the distorted cell without it, and moves with its band edge from r²SCAN to HSE06. Counted from the valence-band top, the runs put the level (+1/0) at 4.49 eV and the level (0/−1) at 4.83 eV.", "O₂ is taken as no richer than at 1000 K and 1 bar, and all else is at 0 K. With the Fermi level less than 2.97 eV above the valence-band top its energy is below zero, so it would form until it had pushed the Fermi level back.", "Only the nearest neighbours are listed, so longer bonds may be left out. HSE06 often makes so wide a gap too narrow, by a few tenths of an eV or, in the widest, by over 2 eV, so levels may lie further from one edge or both than is given, and one just inside the true gap may be missed. The edges' error also passes into the formation energies of charged states, and of those with a shallow or localised carrier."], "on_the_method": {"known_error": "Twenty donors' levels were 0.15 eV from measured ones on average, but the seven deeper than 0.1 eV were 0.4 off and the worst 1.4; formation energies were 0.5 eV off for Schottky and Frenkel pairs, nearly all in halides, and a like calculation of neutral oxygen vacancies was 0.8 eV off."}}, "run_times": {"this_property": ["Our DFT code, r²SCAN single point (12 atoms, 4×4×4 k-mesh): 3 s on 4 vCPUs (Intel Xeon 6975P-C).", "Our DFT code, HSE06 single point with band energies (12 atoms, 32 k-points, bands at 2 k-points): 23 s on 16 vCPUs (AMD EPYC).", "Our DFT code, r²SCAN single point with band energies (12 atoms, 5×5×5 k-mesh, bands at 4 k-points): 7 s on 4 vCPUs (AMD EPYC).", "Our DFT code, r²SCAN DFPT Γ-point phonons, permittivity and Born charges with their ground state (12 atoms, 4×4×4 k-mesh, further k-points of its own for the field's response): 17 s on 16 vCPUs (AMD EPYC).", "pydefect, finite-size charge corrections, 16 runs: 2 to 3 s each on 4 vCPUs, summing to 35 s.", "Its runs, timed or not, include those on the perfect crystal, and any on an element, but not those behind its hull of competing phases."]}}